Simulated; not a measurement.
{"formula": "Ti3SnB", "space_group": "Pm-3m", "property": "relaxed structure and formation energy", "method": {"name": "r²SCAN", "program": "dft", "known_error": "On alloys and other crystals with few anions or none in our tests, it missed measured formation enthalpies by 0.05 eV per atom and volumes by 1.5% on average. Its competing phases and elements may have used any of our builds. Put on one zero, their energies agreed within 0.13 meV per atom in nine of ten, but about one magnetic run in fifty ended in another state."}, "notes": ["A learned potential took the relaxation's first steps, and DFT finished it. No distortion of lower symmetry was looked for, except any that an order of spins or orbitals brings, so the crystal may be unstable against one.", "The values with spin–orbit coupling rest on a further run, with no atom moved. All the others leave it out.", "The hull is built from a list of measured and predicted phases of these elements, in the same method. Most of those were relaxed by a learned potential and then loosely by DFT, which in a few left the potential's cell as it was.", "In our tests the cohesive energies of 22 transition metals missed by 0.4 eV per atom on average, and a compound carries its elements' errors in proportion.", "The states at the Fermi level are averaged over about 0.1 eV.", "Our list of phases has no other structure of this formula, so none was compared.", "r²SCAN puts grey tin, the reference for Sn, about 0.1 eV per atom too far below white tin, the metal (against the real difference in Mehl et al., arXiv:2010.07168). So a metal's formation energy can be about 0.1 eV too high for each Sn atom, as our fit to measured intermetallics also finds, with a wide scatter. That changes its energy above the hull only where elemental Sn is a competing phase."], "values": {"formation_energy_eV_per_atom": -0.531, "energy_above_hull_meV_per_atom": 60, "cohesive_energy_eV_per_atom": 5.23, "band_gap_eV": 0.0, "states_at_fermi_level_per_eV_per_atom": 0.64, "unenhanced_sommerfeld_coefficient_mJ_per_K2_per_mol_of_atoms": 1.5, "density_g_per_cm3": 5.69, "volume_Å3_per_atom": 15.94, "magnetic_order": "none", "formation_energy_with_spin_orbit_eV_per_atom": -0.53, "band_gap_with_spin_orbit_eV": 0.0, "states_at_fermi_level_with_spin_orbit_per_eV_per_atom": 0.64, "dimensions_of_bonding": 3, "is_polar": false, "nearest_neighbours_Å": {"Ti–B": 2.15, "Ti–Sn": 3.04}, "neighbours": {"Ti": "2 B at 2.15 Å (180° apart), 8 Ti at 3.04 Å and 4 Sn at 3.04 Å", "Sn": "12 Ti at 3.04 Å [cuboctahedron]", "B": "6 Ti at 2.15 Å [BTi₆ octahedron]"}, "lowest_mixture_of_other_formulas": [{"formula": "Ti3Sn", "space_group": "Pm-3n", "share_of_atoms": 0.421, "formation_energy_eV_per_atom": -0.344, "structure_is_by_analogy": true}, {"formula": "Ti3B4", "space_group": "Immm", "share_of_atoms": 0.295, "formation_energy_eV_per_atom": -0.993, "structure_is_from": "the Materials Project"}, {"formula": "Ti5Sn3B", "space_group": "P6_3/mcm", "share_of_atoms": 0.284, "formation_energy_eV_per_atom": -0.54, "structure_is_by_analogy": true}], "energy_above_that_mixture_meV_per_atom": 60}, "structure": {"cell": {"a": 4.304}, "sites": [["Ti", "3c", 0, 0.5, 0.5], ["Sn", "1a", 0, 0, 0], ["B", "1b", 0.5, 0.5, 0.5]], "relaxed_in": "r²SCAN", "before_relaxation": {"source": "a calculated one from the Alexandria database", "space_group": "Pm-3m", "cell": {"a": 4.32}, "sites": [["Ti", "3c", 0, 0.5, 0.5], ["Sn", "1a", 0, 0, 0], ["B", "1b", 0.5, 0.5, 0.5]]}}, "notes_on_the_results": {"notes": ["The formation energy is relative to ω-Ti (lower in r²SCAN than its usual form), grey Sn and α-rhombohedral B.", "No lower state came from starting with parallel or opposed spins. The first, coarse run had moments, which died in the relaxation."]}, "run_times": {"relaxation_and_ground_state": ["The learned potential PET-MAD, first guess at the structure, which DFT may not use (5 atoms): 11 s on 4 vCPUs (Intel Xeon).", "r²SCAN single point, 11 runs: from 3 s (5 atoms, 432 k-points, light settings) to 29 s (10 atoms, 216 k-points, spin-polarised, light settings) on 4 vCPUs (Intel Xeon), summing to 2.2 min.", "r²SCAN relaxation, 2 runs (5 atoms, 500 k-points, spin-polarised, 5 steps): 21 s each on 4 vCPUs (Intel Xeon).", "r²SCAN single point with band energies (5 atoms, 9×9×9 k-mesh, bands at 118 k-points): 4 s on 4 vCPUs (Intel Xeon).", "r²SCAN single point with density of states (5 atoms, 256 k-points, 2,048-point k-mesh for the density of states): 15 s on 4 vCPUs (Intel Xeon).", "r²SCAN+SOC single point with density of states (5 atoms, 256 k-points, 2,048-point k-mesh for the density of states): 6 s on 16 vCPUs (AMD EPYC).", "Together these used 15 vCPU-minutes."]}}